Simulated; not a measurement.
{"formula": "Mg4RuGa5", "space_group": "I4mm", "property": "orbital make-up of the electronic states", "method": {"name": "r²SCAN, with Löwdin's projections of the states", "program": "our DFT code", "known_error": "In our tests on 61 crystals, our DFT code and VASP agreed within 0.05 eV on a centre and 1 point on a share nine times in ten, but another choice of orbitals often changes a share by 10 to 60% of itself, and typically moves a centre by 0.1 eV, or by 0.3 for an early metal's d and 0.7 for a metal's p."}, "notes": ["Our DFT code projects the states on free atoms' orbitals, made orthogonal by Löwdin's method, and our own script averages over energy, so counts and shares are approximate.", "A shell's centre is the mean energy of the middle 80% of its filled states, over all its element's atoms, and its marks are the means around their 10% and 90% points. Its count includes its share of the bonds, so a formally empty shell has one too.", "Energies are from the Fermi level, and states are counted down to −12 eV, or −17 for Ga 4s and Ga 4p. A shell may have gaps between its marks, so its centre is a mean and needn't be a level. Weight in a distant band can pull a mark far out, and the centre too.", "Densities of states are of both spins, and are converged to about 5%, except beside narrow peaks and in dips. Those at the Fermi level are averaged over about 0.1 eV, so beside a steep edge they take in its tail.", "The rest of the states lies in shells that aren't named, such as most elements' outer s, or in no orbital, as between the atoms. Most metals' empty p shells aren't projected on, so their neighbours' counts and shares take in part of that weight."], "values": {"filled_shells": {"Ru 4d": {"electrons_per_atom": 7.7, "centre_eV": -2.45, "lower_mark_eV": -4.7, "upper_mark_eV": -1.1}, "Ga 4s": {"electrons_per_atom": 1.3, "centre_eV": -6.26, "lower_mark_eV": -9.2, "upper_mark_eV": -1.7}, "Ga 4p": {"electrons_per_atom": 2.5, "centre_eV": -3.22, "lower_mark_eV": -7.4, "upper_mark_eV": -0.7}}, "states_at_the_fermi_level_per_eV_per_atom": 0.17, "mean_states_per_eV_per_atom_in_ranges_from_the_fermi_level": {"−1.5 to 0 eV": 0.45, "−0.3 to 0 eV": 0.2, "0 to 0.3 eV": 0.2, "0 to 1.5 eV": 0.34}, "shares_at_the_fermi_level_percent": {"Ga 4p": 50, "Ga 4s": 12, "Ru 4d": 11, "the rest": 27}, "states_at_the_fermi_level_per_eV_per_atom_of_its_element": {"Ru 4d": 0.19, "Ga 4s": 0.04, "Ga 4p": 0.17}}, "structure": {"cell": {"a": 9.071, "c": 4.655}, "sites": [["Mg", "8d", 0.2989, 0, 0], ["Ru", "2a", 0, 0, 0.272], ["Ga", "2a", 0, 0, 0.7776], ["Ga", "8c", 0.1868, 0.1868, 0.4469]], "relaxed_in": "r²SCAN", "starting_structure": "a calculated one from the Alexandria database"}, "ground_state": {"method": "r²SCAN", "program": "our DFT code", "energy_above_hull_meV_per_atom": 105, "magnetic_order": "none"}, "notes_on_the_results": {"notes": ["Within 1.5 eV of the Fermi level the density of states, per eV and atom and averaged over about 0.1 eV, is highest (0.70) at −1.15 eV. It stays above half of that from −2.88 to −0.78 eV, which reaches beyond those 1.5 eV. Within 1.5 eV of the Fermi level it is lowest (0.17) at −0.05 eV."]}, "run_times": {"this_property": ["Our DFT code, r²SCAN single point with density of states (10 atoms, 9×9×9 k-mesh, 16×16×16 k-mesh for the density of states): 1.7 min on 16 vCPUs (Intel Xeon)."]}}